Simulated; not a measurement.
{"material": "ScAs on AlGaN₂(0001)", "family": "contacts to nitride semiconductors", "design": {"semiconductor": "AlGaN2", "face": "(0001)", "contact": "ScAs"}, "name": "ScAs on AlGaN₂(0001)", "semiconductor": "AlGaN2", "semiconductor_face": "(0001)", "contact": "ScAs", "contact_structure": "rock salt", "contact_space_group": "Fm-3m", "spin": "none, so any magnetic order is left out", "terminating_element": null, "segregated_element": null, "method": "Periodic cells of alternating semiconductor and contact, each with two interfaces and its own orientation of the contact, which takes the strain. The learned potential PET-MAD chose each cell's endings and arrangement. Our DFT code then relaxed all but the semiconductor's middle in r²SCAN (PAW, 480 eV). A barrier joins r²SCAN's Fermi level to the bulk's HSE06 band edges through the electrostatic potential in that middle, with spin–orbit coupling in the valence edge. It is the named face's, and the interface energy is the mean of that face's and the opposite one's. The interface energy is against the bulk semiconductor and the strained contact, whose strain energy is the learned potential's, at the chemical potentials given, which are in the middle of any range that is left free, and against the pure element for any added atoms. That with no reservoir has each cell at the potentials that favour it least, of those that the two crystals allow with the difference between the two mixed elements held as given. A relaxation has settled once its forces are under 0.12 eV/Å and the next step promises under 0.03 eV, or once they are under 0.35 eV/Å and two steps have gained under 0.03 eV.", "check_against_measurements": {"summary": "This method failed its comparison with measurements on such contacts. Against published electron barriers of 13 contacts on GaN and AlN, it was 1.16 eV off (root mean square), though studies of n-type and p-type layers differ by more than that among themselves. Within one study, the difference between two contacts was 1.00 eV off, which is worse than the 0.42 eV of predicting none. AlGaN₂, BN, most compounds and interface energies are unchecked. That comparison came before the search was made to favour stoichiometric faces, and a rerun of most of its cases was still worse than predicting none. The calculated gaps of GaN and AlN are 3.15 and 5.61 eV, against a measured 3.43 (Liu et al., MRS Proceedings) and 6.02 (Physical Review B 82, 075208, 2010). So these values are this method's, and aren't known to be a real contact's.", "properties": {}}, "notes": ["across this face the ordered alloy is a stack of pure planes, and each face is tried with only three of its four endings, so which parent compound's layer the contact meets, and a surplus of up to a plane, needn't be a preference", "on this polar face the barrier is rough, as the potential's slope in the semiconductor's middle is followed in a straight line to the face", "arsenic's chemical potential is against its layers as r²SCAN relaxed them, which lie much further apart than in grey arsenic", "every interface is clean and at 0 K; the search lets the outer 3 to 4 Å of each crystal mix, which for a reactive metal can take up most or all of the contact, as that may be only 11 Å thick", "the search is short and can miss the lowest arrangement, and the barriers have no image lowering or band bending", "the k-mesh is shifted to leave out the zone's centre, so states at a band's very edge aren't sampled; a negative barrier means that the Fermi level lies in the band, and its size is rough", "VASP supplied the band edges' small steps from the k-mesh to the true extrema, and the spin–orbit shift", "the two mixed elements' chemical potentials differ as the energies of formation of AlN and GaN do, or as nearly as the contact allows", "in choosing the cells, any more or less N than a stoichiometric face has was priced at whichever end of the semiconductor's range of chemical potentials favours it least", "AlGaN₂ is an ordered crystal, which stands for the alloy with equal parts", "the search could add or remove outer atoms, so the element that meets the contact needn't be the one that usually ends this face"], "caution": "Some of these results are doubtful; see the notes after them.", "electron_barrier_eV": 2.16, "hole_barrier_eV": 2.02, "hse06_band_gap_eV": 4.18, "interface_energy_J_per_m2": 0.87, "interface_energy_with_no_reservoir_J_per_m2": 2.1, "values_are": "means over the cells", "cells_without_a_result": 0, "barrier_standard_error_eV": 0.76, "barrier_standard_error_is": "from these cells' scatter", "chemical_potentials_against_the_elements_eV": {"Al": -2.6, "Ga": -0.65, "N": -0.65, "Sc": -1.61, "As": -1.61}, "cells": [{"contact_face": "(111)", "contact_strains_percent": [-6.2, -6.2], "area_angstrom2": 34.3, "formula": "Al16As12Ga16N36Sc15", "electron_barrier_eV": 2.92, "hole_barrier_eV": 1.26, "interface_energy_J_per_m2": 0.31, "rough_electron_barrier_at_the_opposite_face_eV": 3.64, "k_mesh": [6, 6, 1], "largest_force_eV_per_angstrom": 0.07, "relaxation_settled": true, "thickest_mixed_layer_angstrom": 0.0, "contact_atoms": 27, "contact_atoms_over_3.6_angstrom_from_the_semiconductors": 15, "structure_from_the_learned_potential": {"lattice_angstrom": [[6.291, 0.0, 0.0], [-3.145, 5.448, 0.0], [-1.046, -1.805, 36.854]], "species": ["As", "As", "As", "Sc", "Sc", "Sc", "N", "N", "N", "N", "Ga", "Ga", "Ga", "N", "N", "N", "N", "Al", "Al", "Al", "Al", "N", "N", "N", "N", "Ga", "Ga", "Ga", "Ga", "N", "N", "N", "N", "Al", "Al", "Al", "Al", "N", "N", "N", "N", "Ga", "Ga", "Ga", "Ga", "N", "N", "N", "N", "Al", "Al", "Al", "Al", "N", "N", "N", "N", "Ga", "Ga", "Ga", "Ga", "N", "N", "N", "N", "Al", "Al", "Al", "Al", "N", "N", "N", "N", "Ga", "Sc", "Sc", "Sc", "As", "As", "As", "Sc", "Sc", "Sc", "As", "As", "As", "Sc", "Sc", "Sc", "As", "As", "As", "Sc", "Sc", "Sc"], "cartesian_positions_angstrom": [[-0.581, 2.756, -13.902], [2.611, 0.824, -13.9], [2.69, 4.555, -13.898], [1.571, 2.712, -12.527], [4.718, 0.899, -11.988], [-1.576, 4.534, -11.257], [4.672, 2.569, -10.686], [3.294, 0.029, -10.683], [6.184, 0.108, -10.682], [1.572, 2.719, -10.472], [-0.018, 1.839, -9.806], [3.129, 1.783, -9.805], [1.603, 4.535, -9.805], [3.146, 1.805, -7.887], [1.58, 4.543, -7.886], [-0.009, 1.819, -7.886], [-1.574, 4.539, -7.801], [-3.102, 5.427, -7.329], [-0.04, 5.418, -7.329], [-1.578, 2.771, -7.329], [1.573, 2.722, -7.319], [-0.011, 0.008, -5.413], [-1.576, 2.712, -5.413], [3.156, 0.004, -5.413], [1.572, 2.724, -5.427], [1.574, 4.545, -4.765], [3.149, 1.812, -4.764], [-1.574, 4.54, -4.792], [-0.006, 1.815, -4.764], [1.573, 4.54, -2.798], [3.145, 1.816, -2.798], [-1.573, 4.54, -2.798], [0.0, 1.816, -2.798], [0.0, 0.0, -2.226], [-1.573, 2.724, -2.226], [3.145, 0.0, -2.226], [1.573, 2.724, -2.226], [0.0, 0.0, -0.334], [-1.573, 2.724, -0.334], [3.145, 0.0, -0.334], [1.573, 2.724, -0.334], [1.573, 4.54, 0.334], [3.145, 1.816, 0.334], [-1.573, 4.54, 0.334], [0.0, 1.816, 0.334], [1.573, 4.54, 2.3], [3.145, 1.816, 2.3], [-1.573, 4.54, 2.3], [0.0, 1.816, 2.3], [0.0, 0.0, 2.872], [-1.573, 2.724, 2.872], [3.145, 0.0, 2.872], [1.573, 2.724, 2.872], [0.0, 0.0, 4.766], [-1.574, 2.727, 4.766], [3.143, 0.0, 4.767], [1.572, 2.725, 4.767], [1.572, 4.542, 5.432], [3.146, 1.817, 5.432], [-1.574, 4.541, 5.438], [-0.002, 1.816, 5.432], [3.148, 1.815, 7.388], [1.571, 4.544, 7.388], [-0.004, 1.814, 7.388], [-1.574, 4.54, 7.403], [1.572, 2.724, 7.977], [4.718, 2.717, 7.978], [3.151, 0.005, 7.978], [6.283, 0.004, 7.979], [1.57, 2.725, 9.826], [-1.571, 2.735, 9.865], [3.132, 0.0, 9.865], [-3.141, 5.441, 9.867], [-1.575, 4.541, 10.445], [3.13, 1.833, 10.792], [0.018, 1.821, 10.795], [1.562, 4.522, 10.794], [-1.562, 4.534, 12.922], [4.72, 0.906, 12.936], [1.58, 2.725, 12.982], [0.528, 0.906, 14.59], [3.681, 2.723, 14.598], [0.534, 4.546, 14.601], [2.633, 4.542, 16.288], [2.625, 0.905, 16.288], [-0.519, 2.724, 16.287], [1.582, 2.725, 17.95], [-1.566, 4.536, 17.954], [4.721, 0.91, 17.951], [0.529, 0.908, 19.599], [3.674, 2.722, 19.628], [0.531, 4.538, 19.621], [2.626, 4.556, 21.304], [2.612, 0.899, 21.305], [-0.505, 2.715, 21.305]]}, "structure_relaxed_in_r2scan": {"lattice_angstrom": [[6.291, 0.0, 0.0], [-3.145, 5.448, 0.0], [-1.038, -1.798, 36.931]], "species": ["As", "As", "As", "Sc", "Sc", "Sc", "N", "N", "N", "N", "Ga", "Ga", "Ga", "N", "N", "N", "N", "Al", "Al", "Al", "Al", "N", "N", "N", "N", "Ga", "Ga", "Ga", "Ga", "N", "N", "N", "N", "Al", "Al", "Al", "Al", "N", "N", "N", "N", "Ga", "Ga", "Ga", "Ga", "N", "N", "N", "N", "Al", "Al", "Al", "Al", "N", "N", "N", "N", "Ga", "Ga", "Ga", "Ga", "N", "N", "N", "N", "Al", "Al", "Al", "Al", "N", "N", "N", "N", "Ga", "Sc", "Sc", "Sc", "As", "As", "As", "Sc", "Sc", "Sc", "As", "As", "As", "Sc", "Sc", "Sc", "As", "As", "As", "Sc", "Sc", "Sc"], "cartesian_positions_angstrom": [[-0.597, 2.763, -13.934], [2.6, 0.805, -13.931], [2.69, 4.555, -13.933], [1.567, 2.709, -12.51], [4.718, 0.903, -11.971], [-1.571, 4.538, -11.279], [4.674, 2.581, -10.692], [3.29, 0.028, -10.69], [6.194, 0.109, -10.693], [1.574, 2.723, -10.481], [-0.012, 1.844, -9.803], [3.128, 1.789, -9.803], [1.606, 4.534, -9.803], [3.147, 1.804, -7.891], [1.582, 4.545, -7.891], [-0.009, 1.819, -7.891], [-1.572, 4.539, -7.794], [-3.109, 5.432, -7.321], [-0.03, 5.423, -7.322], [-1.578, 2.762, -7.321], [1.573, 2.723, -7.311], [-0.007, 0.006, -5.415], [-1.575, 2.713, -5.415], [3.156, 0.002, -5.415], [1.573, 2.723, -5.426], [1.575, 4.543, -4.759], [3.148, 1.812, -4.759], [-1.572, 4.54, -4.78], [-0.004, 1.815, -4.759], [1.573, 4.54, -2.798], [3.145, 1.816, -2.798], [-1.573, 4.54, -2.798], [0.0, 1.816, -2.798], [0.0, 0.0, -2.226], [-1.573, 2.724, -2.226], [3.145, 0.0, -2.226], [1.573, 2.724, -2.226], [0.0, 0.0, -0.334], [-1.573, 2.724, -0.334], [3.145, 0.0, -0.334], [1.573, 2.724, -0.334], [1.573, 4.54, 0.334], [3.145, 1.816, 0.334], [-1.573, 4.54, 0.334], [0.0, 1.816, 0.334], [1.573, 4.54, 2.3], [3.145, 1.816, 2.3], [-1.573, 4.54, 2.3], [0.0, 1.816, 2.3], [0.0, 0.0, 2.872], [-1.573, 2.724, 2.872], [3.145, 0.0, 2.872], [1.573, 2.724, 2.872], [0.001, 0.001, 4.768], [-1.573, 2.727, 4.768], [3.144, 0.001, 4.768], [1.572, 2.726, 4.767], [1.572, 4.542, 5.426], [3.145, 1.818, 5.426], [-1.573, 4.542, 5.431], [-0.0, 1.818, 5.426], [3.147, 1.82, 7.388], [1.571, 4.545, 7.388], [-0.001, 1.818, 7.388], [-1.573, 4.544, 7.402], [1.572, 2.728, 7.97], [4.719, 2.72, 7.962], [3.151, 0.009, 7.962], [6.283, 0.007, 7.962], [1.572, 2.729, 9.836], [-1.569, 2.732, 9.853], [3.142, 0.006, 9.853], [-3.145, 5.449, 9.853], [-1.573, 4.545, 10.406], [3.138, 1.833, 10.773], [0.015, 1.822, 10.773], [1.567, 4.531, 10.772], [-1.57, 4.546, 12.915], [4.718, 0.915, 12.949], [1.583, 2.726, 12.991], [0.52, 0.908, 14.626], [3.674, 2.721, 14.631], [0.528, 4.544, 14.628], [2.622, 4.541, 16.308], [2.62, 0.908, 16.307], [-0.52, 2.724, 16.308], [1.578, 2.725, 17.98], [-1.573, 4.536, 17.978], [4.716, 0.912, 17.977], [0.525, 0.908, 19.63], [3.671, 2.723, 19.656], [0.525, 4.542, 19.648], [2.622, 4.565, 21.326], [2.603, 0.896, 21.329], [-0.502, 2.717, 21.326]]}}, {"contact_face": "(100)", "contact_strains_percent": [-0.5, -4.2], "area_angstrom2": 42.8, "formula": "Al20As15Ga24N45Sc17", "electron_barrier_eV": 1.41, "hole_barrier_eV": 2.78, "interface_energy_J_per_m2": 1.44, "rough_electron_barrier_at_the_opposite_face_eV": 3.19, "k_mesh": [6, 4, 1], "largest_force_eV_per_angstrom": 0.243, "relaxation_settled": true, "thickest_mixed_layer_angstrom": 0.0, "contact_atoms": 32, "contact_atoms_over_3.6_angstrom_from_the_semiconductors": 22, "structure_from_the_learned_potential": {"lattice_angstrom": [[0.0, 5.448, 0.0], [-7.864, -2.724, 0.0], [0.062, -0.263, 38.434]], "species": ["As", "As", "As", "Sc", "Sc", "Sc", "Sc", "Sc", "As", "As", "As", "Sc", "Sc", "N", "N", "N", "N", "N", "Ga", "Ga", "Ga", "Ga", "Ga", "N", "N", "N", "N", "N", "Al", "Al", "Al", "Al", "Al", "N", "N", "N", "N", "N", "Ga", "Ga", "Ga", "Ga", "Ga", "N", "N", "N", "N", "N", "Al", "Al", "Al", "Al", "Al", "N", "N", "N", "N", "N", "Ga", "Ga", "Ga", "Ga", "Ga", "N", "N", "N", "N", "N", "Al", "Al", "Al", "Al", "Al", "N", "N", "N", "N", "N", "Ga", "Ga", "Ga", "Ga", "Ga", "Al", "N", "N", "N", "N", "N", "Al", "Al", "Al", "Al", "N", "N", "Ga", "Ga", "N", "N", "Ga", "Ga", "Sc", "N", "As", "As", "Sc", "As", "Sc", "Sc", "Sc", "As", "Sc", "Sc", "As", "As", "Sc", "As", "Sc", "As", "Sc", "As"], "cartesian_positions_angstrom": [[-0.666, 5.096, -16.774], [-5.897, -0.319, -16.728], [-3.273, 2.43, -16.707], [-0.617, 2.365, -16.687], [-5.893, 2.405, -16.671], [-3.327, -0.288, -16.656], [-0.601, 5.012, -14.175], [-3.357, 2.509, -14.037], [-0.628, 2.318, -13.873], [-5.921, 2.412, -13.835], [-3.278, -0.234, -13.786], [-5.953, -0.265, -12.815], [-1.698, 0.955, -11.613], [-6.259, -0.016, -10.724], [-0.114, 0.017, -10.602], [-4.703, 2.753, -10.498], [-1.594, 2.623, -10.414], [-3.083, 0.05, -10.4], [-6.302, 1.853, -10.071], [-4.677, -0.903, -9.924], [-7.762, -0.887, -9.828], [-1.579, 4.425, -9.786], [-3.268, 1.862, -9.694], [-6.308, 1.809, -7.98], [-4.725, -0.891, -7.914], [-7.833, -0.911, -7.892], [-1.565, 4.519, -7.851], [-3.156, 1.822, -7.785], [-4.76, 2.738, -7.337], [-7.844, 2.709, -7.337], [-6.272, 0.025, -7.337], [-3.153, -0.014, -7.309], [-1.559, 2.708, -7.29], [-6.289, 0.009, -5.435], [-3.147, -0.009, -5.415], [-4.736, 2.73, -5.431], [0.003, 0.001, -5.435], [-1.564, 2.718, -5.406], [-7.854, -0.91, -4.763], [-4.723, -0.908, -4.763], [-6.294, 1.818, -4.76], [-1.569, 4.54, -4.762], [-3.155, 1.816, -4.772], [-7.864, -0.908, -2.798], [-4.718, -0.908, -2.798], [-6.291, 1.816, -2.798], [-1.573, 4.54, -2.798], [-3.145, 1.816, -2.798], [-6.291, 0.0, -2.226], [-3.145, 0.0, -2.226], [-4.718, 2.724, -2.226], [0.0, 0.0, -2.226], [-1.573, 2.724, -2.226], [-6.291, 0.0, -0.334], [-3.145, 0.0, -0.334], [-4.718, 2.724, -0.334], [0.0, 0.0, -0.334], [-1.573, 2.724, -0.334], [-7.864, -0.908, 0.334], [-4.718, -0.908, 0.334], [-6.291, 1.816, 0.334], [-1.573, 4.54, 0.334], [-3.145, 1.816, 0.334], [-7.864, -0.908, 2.3], [-4.718, -0.908, 2.3], [-6.291, 1.816, 2.3], [-1.573, 4.54, 2.3], [-3.145, 1.816, 2.3], [-6.291, 0.0, 2.872], [-3.145, 0.0, 2.872], [-4.718, 2.724, 2.872], [0.0, 0.0, 2.872], [-1.573, 2.724, 2.872], [-6.298, -0.0, 4.862], [-3.128, 0.004, 4.777], [-4.715, 2.719, 4.765], [-0.008, -0.002, 4.77], [-1.583, 2.73, 4.778], [-7.917, -0.932, 5.405], [-4.671, -0.928, 5.38], [-6.293, 1.868, 5.399], [-1.564, 4.536, 5.442], [-3.148, 1.817, 5.427], [-6.292, -0.009, 7.493], [-4.708, -0.923, 7.394], [-7.875, -0.934, 7.451], [-6.294, 1.826, 7.419], [-1.552, 4.549, 7.411], [-3.153, 1.833, 7.383], [-3.138, 0.024, 7.927], [-1.594, 2.736, 7.99], [-4.713, 2.715, 8.004], [-7.857, 2.697, 8.058], [-3.156, 0.058, 9.78], [-1.634, 2.78, 9.853], [-3.173, 1.832, 10.712], [-1.666, 4.561, 10.5], [-7.835, 2.63, 9.986], [-4.757, 2.735, 9.888], [-6.222, 1.858, 10.774], [-4.561, -0.933, 10.562], [-0.144, 1.807, 10.851], [-6.156, -0.047, 10.979], [-3.16, -0.684, 12.929], [-5.879, 2.317, 13.256], [-5.837, -0.402, 13.259], [-0.591, 2.138, 13.463], [-3.21, 2.084, 13.49], [-0.619, -0.588, 13.628], [-3.244, -0.603, 16.227], [-5.821, -0.56, 16.085], [-0.581, 2.135, 16.213], [-5.836, 2.161, 16.185], [-3.224, 2.125, 16.168], [-0.614, -0.588, 16.209], [-0.594, -0.589, 18.95], [-5.838, 2.148, 18.925], [-5.838, -0.576, 18.954], [-3.216, -0.581, 18.942], [-3.222, 2.143, 18.958], [-0.599, 2.135, 18.946]]}, "structure_relaxed_in_r2scan": {"lattice_angstrom": [[0.0, 5.448, 0.0], [-7.864, -2.724, 0.0], [0.056, -0.493, 38.409]], "species": ["As", "As", "As", "Sc", "Sc", "Sc", "Sc", "Sc", "As", "As", "As", "Sc", "Sc", "N", "N", "N", "N", "N", "Ga", "Ga", "Ga", "Ga", "Ga", "N", "N", "N", "N", "N", "Al", "Al", "Al", "Al", "Al", "N", "N", "N", "N", "N", "Ga", "Ga", "Ga", "Ga", "Ga", "N", "N", "N", "N", "N", "Al", "Al", "Al", "Al", "Al", "N", "N", "N", "N", "N", "Ga", "Ga", "Ga", "Ga", "Ga", "N", "N", "N", "N", "N", "Al", "Al", "Al", "Al", "Al", "N", "N", "N", "N", "N", "Ga", "Ga", "Ga", "Ga", "Ga", "Al", "N", "N", "N", "N", "N", "Al", "Al", "Al", "Al", "N", "N", "Ga", "Ga", "N", "N", "Ga", "Ga", "Sc", "N", "As", "As", "Sc", "As", "Sc", "Sc", "Sc", "As", "Sc", "Sc", "As", "As", "Sc", "As", "Sc", "As", "Sc", "As"], "cartesian_positions_angstrom": [[-0.675, 5.078, -16.789], [-5.908, -0.342, -16.715], [-3.287, 2.407, -16.712], [-0.635, 2.348, -16.678], [-5.907, 2.381, -16.63], [-3.327, -0.312, -16.645], [-0.61, 4.988, -14.18], [-3.366, 2.504, -14.029], [-0.642, 2.304, -13.885], [-5.934, 2.397, -13.804], [-3.28, -0.247, -13.765], [-5.956, -0.277, -12.79], [-1.681, 0.96, -11.611], [-6.261, -0.009, -10.712], [-0.108, 0.024, -10.597], [-4.708, 2.755, -10.502], [-1.59, 2.629, -10.422], [-3.084, 0.048, -10.412], [-6.304, 1.857, -10.064], [-4.678, -0.902, -9.927], [-7.76, -0.881, -9.821], [-1.576, 4.429, -9.788], [-3.268, 1.864, -9.702], [-6.305, 1.811, -7.972], [-4.724, -0.89, -7.91], [-7.834, -0.912, -7.881], [-1.566, 4.52, -7.847], [-3.155, 1.821, -7.786], [-4.757, 2.74, -7.338], [-7.844, 2.707, -7.335], [-6.272, 0.026, -7.332], [-3.153, -0.013, -7.31], [-1.559, 2.709, -7.291], [-6.288, 0.009, -5.427], [-3.145, -0.009, -5.41], [-4.733, 2.729, -5.426], [0.003, 0.001, -5.429], [-1.564, 2.717, -5.402], [-7.853, -0.91, -4.765], [-4.721, -0.908, -4.766], [-6.293, 1.818, -4.763], [-1.568, 4.539, -4.765], [-3.154, 1.816, -4.775], [-7.864, -0.908, -2.798], [-4.718, -0.908, -2.798], [-6.291, 1.816, -2.798], [-1.573, 4.54, -2.798], [-3.145, 1.816, -2.798], [-6.291, 0.0, -2.226], [-3.145, 0.0, -2.226], [-4.718, 2.724, -2.226], [0.0, 0.0, -2.226], [-1.573, 2.724, -2.226], [-6.291, 0.0, -0.334], [-3.145, 0.0, -0.334], [-4.718, 2.724, -0.334], [0.0, 0.0, -0.334], [-1.573, 2.724, -0.334], [-7.864, -0.908, 0.334], [-4.718, -0.908, 0.334], [-6.291, 1.816, 0.334], [-1.573, 4.54, 0.334], [-3.145, 1.816, 0.334], [-7.864, -0.908, 2.3], [-4.718, -0.908, 2.3], [-6.291, 1.816, 2.3], [-1.573, 4.54, 2.3], [-3.145, 1.816, 2.3], [-6.291, 0.0, 2.872], [-3.145, 0.0, 2.872], [-4.718, 2.724, 2.872], [0.0, 0.0, 2.872], [-1.573, 2.724, 2.872], [-6.295, 0.001, 4.778], [-3.148, -0.003, 4.77], [-4.728, 2.725, 4.771], [0.006, 0.004, 4.776], [-1.564, 2.724, 4.773], [-7.86, -0.91, 5.44], [-4.724, -0.908, 5.424], [-6.293, 1.812, 5.438], [-1.568, 4.544, 5.415], [-3.148, 1.821, 5.402], [-6.285, -0.008, 7.997], [-4.723, -0.905, 7.397], [-7.863, -0.911, 7.432], [-6.29, 1.803, 7.423], [-1.567, 4.553, 7.378], [-3.153, 1.83, 7.352], [-3.142, 0.025, 7.913], [-1.596, 2.736, 7.939], [-4.709, 2.724, 7.96], [-7.863, 2.713, 7.98], [-3.132, 0.052, 9.784], [-1.651, 2.761, 9.802], [-3.168, 1.82, 10.698], [-1.642, 4.538, 10.467], [-7.862, 2.67, 9.904], [-4.716, 2.746, 9.853], [-6.24, 1.842, 10.558], [-4.622, -0.902, 10.466], [-0.112, 1.838, 10.708], [-6.244, 0.01, 9.971], [-3.232, -0.88, 12.971], [-5.872, 1.923, 13.129], [-5.812, -0.8, 13.574], [-0.563, 1.906, 13.387], [-3.215, 1.859, 13.466], [-0.615, -0.824, 13.517], [-3.232, -0.84, 16.207], [-5.842, -0.832, 16.179], [-0.617, 1.891, 16.204], [-5.85, 1.89, 16.224], [-3.24, 1.881, 16.151], [-0.615, -0.834, 16.144], [-0.614, -0.839, 18.929], [-5.856, 1.89, 18.913], [-5.853, -0.834, 18.996], [-3.23, -0.832, 18.926], [-3.234, 1.892, 18.967], [-0.617, 1.883, 18.92]]}}], "notes_on_the_results": {"notes": ["in cell 1 the two interfaces together hold much more N than the semiconductor's formula gives, as the search could add and remove atoms; a real contact with less N to draw on could have another barrier", "the search could add or remove atoms at the chemical potentials given, as if from a reservoir, and the interface energy includes what that gained; had the two crystals been their only source, with pure elements left over or the alloy's proportions shifted, the same cells would give 2.10 J/m², or less if those elements reacted in turn"]}, "run_times": ["structure search with the learned potential PET-MAD, 2 runs (95 to 121 atoms): 657 to 731 s each on 16 vCPUs (AMD EPYC).", "r²SCAN relaxation in our DFT code, 2 runs (95 to 121 atoms): 190 to 336 s each on 16 vCPUs (AMD EPYC).", "r²SCAN single point in our DFT code (95 atoms): 460 s on 16 vCPUs (Intel Xeon).", "r²SCAN single point in our DFT code (121 atoms): 145 s on 16 vCPUs (AMD EPYC)."]}